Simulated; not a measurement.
{"material": "amorphous SiZnO₃ on InGaAs₂", "family": "amorphous insulators on silicon, germanium and other cubic channels", "design": {"channel": "InGaAs2", "host": "Si", "guest": "Zn", "share": 0.5, "nitrogen": 0}, "what": "one cell of amorphous SiZnO₃", "formula": "Zn25O75Si25", "method": "Quenched from the melt with the learned potential PET-MAD, which also gave the vibrations, and relaxed with its cell in r²SCAN (our DFT code). The gap with vibrations is from one snapshot, so its difference from the gap at rest is noisy. A gap is at Γ. It passes over one filled level for every 20 anions, and up to as many empty ones that are spread over fewer than ten atoms. The optical permittivity is from r²SCAN in VASP.", "check_against_measurements": {"summary": "This method failed its check, against internal photoemission from one group on 12 channels and photoemission from seven groups on silicon. Between channels, a change in the insulator's conduction edge over the channel's valence edge was 0.68 eV off (root mean square), where 0.5 was allowed and predicting no change gives 0.70. A change of insulator was 0.69 eV off for electrons, against 0.64, and 0.87 for holes, against 0.92. Without silica, both were about twice as far off as predicting no change. Against internal photoemission, the conduction edges of insulators other than silica lay 0.5 eV too low on silicon, on average, and 0.5 eV too high on germanium. Barriers for holes were 0.7 eV too high on average, and Al₂O₃'s and HfO₂'s on silicon 0.9 to 2.3 eV too high. Nine of the alloy channels weren't compared, SiGe among them. The channel's gap, which the barrier for electrons subtracts, is unchecked, as are the density, the permittivity and the bonds.", "properties": {}}, "caveats": ["By our own rule, a cell is partly crystallised if its cations' strongest Bragg peak is over half a perfect crystal's. Glassy ones have 0.15 to 0.4 of it, and some lie between.", "The hybrid's gaps of these glasses can miss those of real films by about 2 eV either way. Silica's is 9.9 eV against a measured 8.9 (Afanas'ev and Stesmans, 2000)."], "quench_ps": 15.0, "partly_crystallised": false, "density_g_cm3": 3.313, "optical_permittivity_zz": 2.568, "gap_ev": {"r2scan": 3.532, "hse06": 4.817, "dielectric_dependent_pbe0": 7.013, "dielectric_dependent_pbe0_with_vibrations": 6.681}, "cations": {"Si": {"anions_around": 4.0, "median_bond_angstrom": 1.626}, "Zn": {"anions_around": 3.96, "median_bond_angstrom": 1.977}}, "largest_force_left_ev_angstrom": 0.058, "structure_from_learned_potential": {"lattice_angstrom": [[12.113, 0.0, 0.0], [0.0, 12.113, 0.0], [0.0, 0.0, 12.113]], "sites_fractional": [["O", 0.0162, 0.7302, 0.1137], ["O", 0.4283, 0.216, 0.4316], ["O", 0.6528, 0.8525, 0.4298], ["O", 0.4867, 0.7168, 0.6201], ["Si", 0.6539, 0.961, 0.7627], ["Zn", 0.8786, 0.3519, 0.4676], ["Si", 0.7223, 0.8533, 0.5471], ["Si", 0.4836, 0.7796, 0.1405], ["O", 0.4994, 0.3676, 0.0998], ["O", 0.8512, 0.8675, 0.5161], ["Zn", 0.2733, 0.5782, 0.8367], ["Zn", 0.551, 0.811, 0.8914], ["Zn", 0.422, 0.1589, 0.2803], ["O", 0.8472, 0.6737, 0.3996], ["O", 0.6306, 0.6379, 0.3581], ["O", 0.9884, 0.1221, 0.4948], ["O", 0.2061, 0.9018, 0.2314], ["Si", 0.2641, 0.4931, 0.0592], ["Si", 0.0951, 0.6312, 0.1705], ["Si", 0.3666, 0.6966, 0.6745], ["O", 0.8385, 0.3562, 0.8557], ["Zn", 0.6497, 0.0505, 0.159], ["Si", 0.6909, 0.5974, 0.8997], ["Si", 0.0401, 0.8447, 0.0447], ["O", 0.5467, 0.1712, 0.1775], ["Si", 0.2619, 0.789, 0.2764], ["Zn", 0.5013, 0.5521, 0.0101], ["Si", 0.688, 0.1086, 0.9455], ["O", 0.5582, 0.8594, 0.2218], ["O", 0.9184, 0.3175, 0.3217], ["O", 0.1913, 0.4963, 0.5432], ["O", 0.3517, 0.5335, 0.9618], ["O", 0.0606, 0.0846, 0.9282], ["Si", 0.0715, 0.1831, 0.8393], ["O", 0.3488, 0.5601, 0.6821], ["Zn", 0.3792, 0.9965, 0.7216], ["O", 0.6818, 0.9504, 0.6318], ["O", 0.3372, 0.28, 0.2134], ["Si", 0.4118, 0.3891, 0.2064], ["Zn", 0.8526, 0.66, 0.6704], ["O", 0.7993, 0.1074, 0.0144], ["O", 0.5526, 0.668, 0.1126], ["O", 0.1573, 0.9263, 0.5245], ["Si", 0.2696, 0.8613, 0.5212], ["Si", 0.924, 0.7653, 0.4602], ["Zn", 0.0887, 0.5924, 0.5982], ["Zn", 0.0025, 0.1942, 0.3369], ["O", 0.4523, 0.8392, 0.0197], ["Zn", 0.196, 0.0169, 0.9777], ["O", 0.6302, 0.2341, 0.9793], ["O", 0.9395, 0.6992, 0.8056], ["O", 0.2021, 0.1942, 0.8079], ["O", 0.3097, 0.0615, 0.3306], ["O", 0.3602, 0.1464, 0.6622], ["O", 0.716, 0.7324, 0.6063], ["O", 0.0362, 0.2953, 0.9014], ["O", 0.0928, 0.0752, 0.3034], ["O", 0.5951, 0.3382, 0.4813], ["Zn", 0.6113, 0.6377, 0.702], ["O", 0.0268, 0.5349, 0.2215], ["Zn", 0.7361, 0.3617, 0.9841], ["Si", 0.5182, 0.238, 0.0635], ["Zn", 0.4476, 0.0263, 0.9535], ["O", 0.7053, 0.8606, 0.8357], ["O", 0.761, 0.6756, 0.983], ["O", 0.5214, 0.947, 0.7893], ["O", 0.8838, 0.3725, 0.058], ["Si", 0.4694, 0.342, 0.4407], ["O", 0.3037, 0.8064, 0.4019], ["O", 0.7184, 0.9953, 0.2803], ["O", 0.1347, 0.6022, 0.777], ["O", 0.7449, 0.5785, 0.7803], ["O", 0.1687, 0.2029, 0.59], ["O", 0.1726, 0.6918, 0.263], ["Zn", 0.5614, 0.6616, 0.4904], ["O", 0.3554, 0.7308, 0.8044], ["O", 0.368, 0.7569, 0.2011], ["O", 0.4151, 0.1835, 0.9998], ["Zn", 0.0438, 0.9798, 0.4367], ["Si", 0.0062, 0.584, 0.8079], ["O", 0.9505, 0.8738, 0.9492], ["O", 0.7639, 0.7937, 0.2289], ["Si", 0.6765, 0.4296, 0.533], ["O", 0.9893, 0.5077, 0.9172], ["O", 0.9789, 0.3186, 0.5867], ["O", 0.7814, 0.546, 0.229], ["O", 0.1762, 0.5935, 0.0682], ["Zn", 0.3042, 0.822, 0.924], ["Si", 0.6738, 0.8709, 0.2952], ["Si", 0.2076, 0.035, 0.2461], ["O", 0.2139, 0.3754, 0.0331], ["Zn", 0.7185, 0.6617, 0.1377], ["Si", 0.7536, 0.5883, 0.353], ["Si", 0.258, 0.2264, 0.6897], ["Si", 0.2995, 0.4571, 0.6034], ["O", 0.9996, 0.942, 0.1324], ["O", 0.1658, 0.8545, 0.9996], ["O", 0.983, 0.7026, 0.5614], ["Zn", 0.8773, 0.3825, 0.705], ["Si", 0.0324, 0.1971, 0.5963], ["O", 0.7659, 0.3595, 0.599], ["O", 0.2255, 0.088, 0.1216], ["Zn", 0.2662, 0.2366, 0.0728], ["O", 0.394, 0.4198, 0.5176], ["O", 0.5692, 0.6551, 0.8679], ["O", 0.6475, 0.4899, 0.9688], ["O", 0.7611, 0.4791, 0.4348], ["O", 0.2862, 0.3574, 0.6935], ["Si", 0.9427, 0.3831, 0.9375], ["Zn", 0.9101, 0.4346, 0.2077], ["O", 0.3664, 0.9461, 0.5659], ["O", 0.6928, 0.0817, 0.8142], ["O", 0.4757, 0.4044, 0.3207], ["Zn", 0.3451, 0.0938, 0.4987], ["O", 0.3178, 0.9798, 0.8772], ["O", 0.0052, 0.158, 0.7247], ["Zn", 0.9147, 0.8486, 0.2312], ["Zn", 0.8379, 0.7855, 0.8908], ["Zn", 0.9309, 0.0286, 0.0061], ["O", 0.2687, 0.7529, 0.6043], ["O", 0.344, 0.4972, 0.1699], ["O", 0.6054, 0.5277, 0.5845], ["O", 0.9572, 0.5231, 0.6953], ["O", 0.9925, 0.836, 0.3691], ["O", 0.6007, 0.0246, 0.0054]]}, "structure_after_r2scan": {"lattice_angstrom": [[12.279, 0.109, 0.153], [0.109, 12.135, -0.073], [0.153, -0.073, 11.9]], "sites_fractional": [["O", 0.0171, 0.7318, 0.1131], ["O", 0.4374, 0.212, 0.4315], ["O", 0.6504, 0.8495, 0.4295], ["O", 0.4826, 0.7143, 0.6188], ["Si", 0.653, 0.9622, 0.763], ["Zn", 0.8784, 0.3474, 0.4668], ["Si", 0.7194, 0.85, 0.5459], ["Si", 0.4827, 0.7796, 0.141], ["O", 0.4967, 0.3707, 0.0984], ["O", 0.8474, 0.8633, 0.5162], ["Zn", 0.2679, 0.5804, 0.8436], ["Zn", 0.5546, 0.8119, 0.8935], ["Zn", 0.4278, 0.1574, 0.2774], ["O", 0.8452, 0.6753, 0.3932], ["O", 0.6324, 0.6372, 0.3535], ["O", 0.9908, 0.1205, 0.4959], ["O", 0.212, 0.9027, 0.23], ["Si", 0.2658, 0.4915, 0.0617], ["Si", 0.0948, 0.6338, 0.1714], ["Si", 0.3645, 0.6941, 0.6772], ["O", 0.8407, 0.3546, 0.8552], ["Zn", 0.6655, 0.0623, 0.1573], ["Si", 0.6922, 0.5968, 0.895], ["Si", 0.0382, 0.8469, 0.0447], ["O", 0.5532, 0.177, 0.1765], ["Si", 0.2617, 0.7879, 0.2761], ["Zn", 0.5006, 0.552, 0.0062], ["Si", 0.6862, 0.109, 0.945], ["O", 0.5533, 0.8566, 0.2257], ["O", 0.9252, 0.3164, 0.319], ["O", 0.1979, 0.4967, 0.539], ["O", 0.3536, 0.5304, 0.9623], ["O", 0.0562, 0.0895, 0.9352], ["Si", 0.0701, 0.1848, 0.8429], ["O", 0.3461, 0.5586, 0.6844], ["Zn", 0.3784, 0.9984, 0.7235], ["O", 0.6782, 0.9503, 0.6295], ["O", 0.3399, 0.2794, 0.2164], ["Si", 0.4095, 0.3897, 0.2094], ["Zn", 0.8517, 0.6597, 0.669], ["O", 0.7915, 0.1038, 0.0224], ["O", 0.5519, 0.6679, 0.1091], ["O", 0.1533, 0.9212, 0.5285], ["Si", 0.2669, 0.8592, 0.5254], ["Si", 0.9222, 0.7629, 0.4567], ["Zn", 0.0849, 0.5842, 0.5909], ["Zn", 0.0107, 0.195, 0.3394], ["O", 0.4531, 0.8427, 0.021], ["Zn", 0.1919, 0.019, 0.9761], ["O", 0.632, 0.2368, 0.9753], ["O", 0.9361, 0.6996, 0.8042], ["O", 0.1996, 0.1903, 0.8103], ["O", 0.3166, 0.0611, 0.329], ["O", 0.3592, 0.1479, 0.661], ["O", 0.7137, 0.7311, 0.6076], ["O", 0.038, 0.3009, 0.9026], ["O", 0.1015, 0.0754, 0.3059], ["O", 0.6011, 0.3367, 0.4747], ["Zn", 0.6098, 0.6365, 0.6982], ["O", 0.0265, 0.5401, 0.2257], ["Zn", 0.7355, 0.363, 0.9843], ["Si", 0.5203, 0.2411, 0.0618], ["Zn", 0.4488, 0.0267, 0.956], ["O", 0.7043, 0.8624, 0.8363], ["O", 0.7589, 0.6762, 0.9784], ["O", 0.5219, 0.9518, 0.792], ["O", 0.8804, 0.3718, 0.0604], ["Si", 0.475, 0.338, 0.4419], ["O", 0.3021, 0.8038, 0.4031], ["O", 0.7105, 0.996, 0.284], ["O", 0.1327, 0.6025, 0.7833], ["O", 0.747, 0.5731, 0.7731], ["O", 0.1676, 0.2022, 0.5906], ["O", 0.1712, 0.6949, 0.2628], ["Zn", 0.5575, 0.6601, 0.4863], ["O", 0.3542, 0.7273, 0.8102], ["O", 0.3671, 0.7519, 0.1987], ["O", 0.4203, 0.1853, 0.999], ["Zn", 0.0481, 0.9765, 0.4345], ["Si", 0.0053, 0.5854, 0.8093], ["O", 0.9489, 0.8758, 0.9499], ["O", 0.76, 0.7967, 0.2216], ["Si", 0.6774, 0.4287, 0.5289], ["O", 0.9806, 0.5109, 0.9198], ["O", 0.9796, 0.3181, 0.5858], ["O", 0.7844, 0.5461, 0.2229], ["O", 0.1765, 0.5919, 0.0673], ["Zn", 0.3058, 0.8257, 0.9282], ["Si", 0.6683, 0.8719, 0.293], ["Si", 0.2158, 0.0355, 0.2459], ["O", 0.2176, 0.3744, 0.035], ["Zn", 0.7145, 0.6608, 0.1356], ["Si", 0.7549, 0.5884, 0.3495], ["Si", 0.2549, 0.2261, 0.6901], ["Si", 0.2996, 0.4552, 0.6062], ["O", 0.9956, 0.9436, 0.1364], ["O", 0.1623, 0.8576, 0.9971], ["O", 0.9797, 0.6957, 0.5552], ["Zn", 0.8756, 0.3883, 0.703], ["Si", 0.0333, 0.1967, 0.5978], ["O", 0.7658, 0.3604, 0.5974], ["O", 0.2324, 0.0883, 0.1199], ["Zn", 0.272, 0.2362, 0.073], ["O", 0.3992, 0.4112, 0.5265], ["O", 0.5722, 0.6562, 0.8638], ["O", 0.6483, 0.4916, 0.9664], ["O", 0.7633, 0.4803, 0.432], ["O", 0.2772, 0.3575, 0.6971], ["Si", 0.9402, 0.3854, 0.938], ["Zn", 0.915, 0.4375, 0.2075], ["O", 0.3611, 0.9446, 0.5676], ["O", 0.6962, 0.0817, 0.8119], ["O", 0.4746, 0.4045, 0.3227], ["Zn", 0.3521, 0.0915, 0.4971], ["O", 0.3195, 0.9815, 0.8805], ["O", 0.0051, 0.1588, 0.7283], ["Zn", 0.908, 0.8471, 0.2311], ["Zn", 0.8366, 0.7896, 0.8934], ["Zn", 0.9278, 0.0308, 0.0111], ["O", 0.2681, 0.7529, 0.61], ["O", 0.3384, 0.4966, 0.1764], ["O", 0.6023, 0.5261, 0.5805], ["O", 0.9629, 0.5219, 0.6943], ["O", 0.9905, 0.8353, 0.3661], ["O", 0.6002, 0.027, 0.0057]]}, "run_times": ["r²SCAN and HSE06 on the channel's crystal in our DFT code (8 atoms): 279 s on 16 vCPUs (AMD EPYC).", "melt, quench and vibrations of the glass with PET-MAD, 6 runs (125 atoms): 3,108 to 3,259 s each on 4 vCPUs (AMD EPYC).", "r²SCAN relaxation of the glass in our DFT code, 6 runs (125 atoms): 172 to 608 s each on 16 vCPUs (AMD EPYC, Intel Xeon).", "levels of the glass in our DFT code, once with HSE06 and twice with dielectric-dependent PBE0, 6 runs (125 atoms): 510 to 662 s each on 16 vCPUs (AMD EPYC, Intel Xeon).", "melt and quench of the insulator on the channel with PET-MAD, 10 runs (270 atoms): 657 to 1,672 s each on 16 vCPUs (AMD EPYC, Intel Xeon).", "r²SCAN relaxation of the stack in our DFT code, 10 runs (270 atoms): 278 to 545 s each on 16 vCPUs (AMD EPYC, Intel Xeon)."]}